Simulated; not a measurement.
{"material": "amorphous Ge₄₀As₂₅S₃₅", "nominal_atomic_percent": {"As": 25.0, "Ge": 40.0, "S": 35.0}, "how_its_cells_were_made": "A learned potential (a NEP) cooled 6 melts of about 100 atoms (starting temperature 1200 K) at 0.7 K/ps, under 0.3 GPa, and another, PET-MAD, annealed them. VASP, in r²SCAN+rVV10 without spin, then relaxed each glass's atoms and volume at 0 K. The melts were cooled under a load, which was chosen to bring six trial glasses near their measured densities. So fast a quench leaves more disorder than a real glass has, and the composition may really crystallise or unmix.", "cell": "Number 6 of 6. One cell's values scatter about the glass's.", "atoms_in_the_cell": {"As": 26, "Ge": 41, "S": 36}, "structure": {"method": "A learned potential's quench, last relaxed in r²SCAN+rVV10 by our DFT code.", "cubic_cell_side_angstrom": 13.56, "positions_angstrom": {"As": [[5.59, 8.9, 0.14], [5.32, 5.15, 6.33], [11.48, 13.34, 12.46], [11.04, 11.52, 7.07], [3.67, 2.34, 8.26], [0.12, 8.21, 0.19], [6.69, 1.61, 8.5], [5.24, 9.42, 6.17], [6.16, 3.63, 11.75], [4.53, 4.91, 1.87], [8.64, 11.38, 6.47], [12.75, 3.12, 11.72], [6.62, 7.2, 9.56], [0.71, 4.72, 0.66], [2.61, 1.93, 10.48], [1.71, 2.55, 6.75], [8.16, 10.34, 9.27], [11.25, 9.36, 11.56], [4.53, 8.49, 9.74], [0.3, 7.85, 2.66], [12.74, 10.57, 9.98], [12.23, 10.22, 0.17], [12.73, 2.85, 0.62], [0.35, 13.56, 11.89], [3.81, 4.83, 8.31], [6.67, 1.38, 11.01]], "Ge": [[2.08, 9.42, 12.81], [2.84, 3.54, 0.59], [6.95, 1.46, 3.99], [7.88, 8.08, 13.11], [2.35, 0.25, 4.51], [9.2, 4.62, 0.68], [8.65, 13.22, 4.67], [4.5, 8.06, 4.23], [11.7, 9.19, 6.47], [10.58, 1.96, 11.61], [2.37, 11.22, 6.17], [5.87, 10.59, 10.05], [2.69, 8.3, 2.53], [11.24, 12.51, 10.15], [10.5, 4.6, 8.21], [0.34, 11.14, 12.1], [10.45, 2.09, 9.1], [8.78, 9.31, 5.07], [6.31, 7.35, 7.1], [7.27, 12.43, 1.74], [0.53, 5.35, 3.04], [4.06, 7.89, 12.05], [4.47, 0.23, 10.88], [5.79, 11.01, 12.46], [12.68, 4.54, 4.97], [8.73, 12.62, 10.19], [0.67, 0.87, 0.58], [3.27, 2.48, 4.78], [9.77, 3.66, 2.94], [2.88, 4.67, 3.62], [8.95, 8.32, 10.71], [12.97, 7.03, 8.27], [11.98, 12.73, 5.03], [0.4, 0.32, 6.2], [1.8, 12.05, 2.81], [5.9, 4.81, 9.62], [3.73, 3.69, 11.89], [7.53, 9.16, 2.98], [11.24, 1.55, 2.86], [11.58, 5.25, 11.71], [12.77, 7.38, 11.52]], "S": [[7.39, 3.77, 8.22], [3.96, 12.61, 5.56], [9.29, 12.45, 2.63], [0.15, 8.1, 6.42], [8.32, 7.37, 6.16], [0.75, 7.76, 9.95], [13.12, 2.46, 3.91], [3.22, 9.42, 7.15], [4.74, 12.35, 9.13], [9.12, 2.55, 13.24], [7.73, 3.54, 3.97], [3.5, 6.24, 5.29], [5.36, 1.97, 5.54], [6.15, 0.8, 1.99], [3.31, 6.67, 1.02], [1.06, 12.19, 7.65], [12.89, 4.86, 8.6], [3.15, 5.85, 11.33], [10.69, 5.33, 4.08], [7.67, 12.08, 13.15], [10.85, 8.81, 4.44], [1.11, 10.55, 4.4], [6.28, 7.27, 3.15], [9.02, 8.9, 1.38], [9.78, 5.18, 10.43], [4.08, 12.48, 12.7], [10.43, 0.98, 5.19], [7.4, 5.91, 0.06], [12.18, 0.65, 8.9], [2.78, 1.37, 1.18], [8.81, 0.63, 8.25], [2.9, 10.24, 1.29], [10.97, 5.92, 0.21], [13.44, 12.77, 1.93], [10.92, 7.9, 8.19], [6.05, 10.87, 2.81]]}}, "density": {"method": "The volume that VASP's r²SCAN+rVV10 gave after the learned potential's quench.", "known_error": "It was about 4% under the measured density in 32 chalcogenide glasses and films.", "g_per_cm3": 4.05}, "thermal_conductivity": {"method": "Calculated by the harmonic theory of Allen and Feldman, in r²SCAN+rVV10 without spin, by our plane-wave PAW DFT code. That relaxed the cell's atoms again at its volume, to 0.003 eV/Å, and found its force constants by perturbation theory, at 300 eV and Γ. They were interpolated to 4×4×4 wavevectors, with the long-ranged forces of the Born charges. A mode's diffusivity sums its couplings to the others by the heat flux, and we gave that sum's delta function a Gaussian's standard deviation of 0.55 meV, which is four spacings of the lower half of the modes. The modes have Bose–Einstein statistics, and the structure is frozen at every temperature. Anharmonicity, the long free paths of sound waves, any electrons' heat and a film's interfaces are left out.", "known_error": "It usually reads low, and it failed its check on changes. For about 35 chalcogenide glasses and films at room temperature, it gave a median of about 0.75 of the measured value, and 0.6 to 1.15 for eight in ten. Most bulk selenides read about 0.7, as did Ge₂Sb₂Te₅, the best-measured film, while one laboratory's films and two Te-rich glasses mostly read high. It followed the changes among bulk Ge–Ga–Se glasses, but among like tellurides it did worse than assuming none. Other temperatures are unchecked, and many such glasses soften or crystallise below 600 K.", "at_300_k_w_per_m_k": 0.239, "along_x_y_and_z_at_300_k_w_per_m_k": [0.194, 0.292, 0.229], "by_temperature_w_per_m_k": {"100 K": 0.202, "150 K": 0.222, "200 K": 0.231, "250 K": 0.236, "300 K": 0.239, "400 K": 0.242, "500 K": 0.243, "600 K": 0.244}}, "dielectric_response": {"method": "Perturbation theory in r²SCAN+rVV10 by our DFT code, on one shifted k-point, with the ions' part from the harmonic modes at Γ. One soft mode can dominate that part in a cell.", "known_error": "These weren't checked against measurements, and defect levels in a quenched cell's gap can inflate them. In 99 chalcogenide cells the electronic constant was a median 6% above that of a method in VASP, and the static one 9%. In this cell, the program warned that the k-points may be too few for this response.", "electronic_dielectric_constant": 11.3, "static_dielectric_constant": 16.7, "mean_born_charges_e": {"As": -0.27, "Ge": 1.91, "S": -1.99}}, "run_times": ["r²SCAN+rVV10 relaxation, perturbation theory with a field and Allen–Feldman sums in our DFT code (103 atoms): 695 s on 16 vCPUs (AMD EPYC)."]}